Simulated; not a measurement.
{"formula": "MnGeAs2", "space_group": "I-42d", "property": "the gap and the moments in HISS, a hybrid with two range separations", "method": {"name": "a middle-range hybrid, starting from the crystal as relaxed in r²SCAN", "program": "dft", "run_in": "HISS", "in_general": "HISS has exact exchange only at middle range (Lucero et al., 2012). Spin–orbit coupling and zero-point motion are left out. Allowing for those, in our tests it usually beat HSE06 in main-group semiconductors above 1.5 eV (tetrahedral ones mostly within 0.3), copper and silver halides, and wide-gap ionic crystals, though there it stays too narrow. Narrower gaps were too wide, and transition-metal oxides' by up to 3 eV. The DFT code gives the levels and the moments, and our own scripts find the band edges among them.", "caveats": ["The authors of HISS fitted its three parameters partly to the band gaps of a small set of solids, and this crystal may have been among them."]}, "notes": ["The DFT code calculated the crystal as relaxed in r²SCAN, with no atom moved and in its magnetic order, in HISS, which has exact exchange only at middle range, on PBE: at most 36%, where two electrons are 0.8 Å apart, and none where they meet or are far apart."], "structure": {"cell": {"a": 5.823, "c": 11.066}, "sites": [["Mn", "4a", 0, 0, 0], ["Ge", "4b", 0, 0, 0.5], ["As", "8d", 0.2619, 0.25, 0.125]], "relaxed_in": "r²SCAN", "starting_structure": "a calculated one from the Alexandria database"}, "values": {"band_gap_by_HISS_in_eV": 1.92, "excess_of_the_least_direct_gap_over_the_band_gap_by_HISS_in_eV": 0.32}, "notes_on_the_results": {"notes": ["Band gap (HISS): 1.92 eV, indirect, from Γ to the zone-boundary point k = (0, 0, 1). The least direct gap is 2.25 eV, at Γ. r²SCAN's own gap is 1.08 eV, and its least direct gap is 1.41 eV. Here k is in the reciprocal axes of the conventional cell.", "Moments in HISS: Mn 4.33 (4.09 before) μB, with a net moment of 0.00 μB per formula unit."]}, "run_times": {"this_calculation": ["HISS single point with band energies (8 atoms, 75 k-points, bands at 6 k-points, spin-polarised): 8.7 min on 16 vCPUs (Intel Xeon)."]}}